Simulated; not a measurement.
{"formula": "Tb3Al2", "space_group": "P4_2/mnm", "property": "phonon-limited electrical resistivity", "method": {"name": "An attempt at harmonic phonons and their coupling to the electrons by linear response in r²SCAN, without spin–orbit coupling, and then at the Boltzmann equation, whose result our own script scales to the converged plasma energy", "program": "our DFT code", "known_error": "In our tests it gave 0.35 to 1.6 times the measured resistivities of 37 compounds, and typically 0.85 times, but no crystal in those tests has 4f moments."}, "notes": ["The 4f moments of Tb, which would scatter the carriers too, are left out.", "The remaining notes are on the crystal's structure and ground state.", "Tb is calculated as trivalent, with its 4f electrons held in the core, so their moment and levels are left out. Its PAW file is pslibrary's, regenerated with an added f projector that was set by agreement with VASP."], "caution": "Some of these results are doubtful; see the notes after them.", "structure": {"cell": {"a": 8.259, "c": 7.63}, "sites": [["Tb", "4d", 0, 0.5, 0.25], ["Tb", "4f", 0.1507, 0.1507, 0], ["Tb", "4g", 0.2975, 0.7025, 0], ["Al", "8j", 0.382, 0.382, 0.1936]], "relaxed_in": "r²SCAN", "starting_structure": "a calculated one from the Materials Project"}, "values": {"resistivity_300K_microohm_cm": null}, "ground_state": {"method": "r²SCAN", "program": "our DFT code", "energy_above_hull_meV_per_atom": 18, "magnetic_order_without_4f_moments": "antiferromagnetic"}, "notes_on_the_results": {"notes": ["No value is given. The ground state has moments, which a run in PBEsol didn't keep, and this calculation is of the crystal without them.", "The run's numbers follow all the same. They may be far off.", "Our DFT code relaxed the crystal again in r²SCAN, where its volume is 0.1% smaller. Linear response gave its harmonic phonons and their coupling to the electrons, on a mesh that stands for a supercell 11 Å wide. The electrons' smearing of 0.4 eV, with which the phonons were calculated, can hide a weak charge-density wave. For the sums over the Fermi surface, the phonons and their coupling were interpolated onto a much denser mesh.", "By the Boltzmann equation, phonons give a perfect crystal 237 μΩ cm at 300 K, as the inverse of its mean conductivity. It is 337 in the plane of a and b, and 149 along c.", "Carriers, in r²SCAN: a plasma energy of 1.62 eV, 0.65 states per eV per atom at the Fermi level, and a root mean square speed of 0.20 × 10⁶ m/s. The plasma energy is a root mean square over directions. It is 1.35 in the plane of a and b, and 2.05 along c. The density of states is averaged over much less than 0.1 eV, and a mean over that range differs from it.", "Scattering: λ = 0.43, and λ_tr = 0.44 with each collision counted by how much it turns the current. Half of λ_tr comes from phonons under 8.4 meV. The lifetime, by Drude's formula, is 7.89 fs.", "In μΩ cm, the resistivity is 1207 λ_tr over the square of the plasma energy in eV, times 0.98 for how fully 300 K excites the phonons, and times 1.19 for the rest: the current favours the states that scatter least, and the bands change within kT of the Fermi level. With only the temperature and the phonons' excitation changed, as in Ziman's formula, it rises by 0.347% per K at 300 K, and falls to 49.2 μΩ cm at 77 K, where that formula errs high. Half of the resistivity at 77 K comes from phonons under 7.9 meV.", "The mean free path, weighted by the current, is 1.84 nm. That is so short that a real crystal's resistivity would begin to saturate, below this value. A square wire 8 nm wide along c, the best of three directions at right angles, would have 167 μΩ cm, if its walls scatter every electron diffusely. Wires in other directions may differ: in our two tests on cubic metals, they gave up to 7% more in NiAl, and about twice as much in ReO₃.", "By Drude's formula, the resistivity is scaled from the plasma energy on the Fermi surface's mesh to the converged one. The mean free path isn't scaled, and its change with the mesh isn't given. With an eighth of the points on the mesh for the Fermi surface, the resistivity comes out 1% lower, and the wire's differs by 1%. The density of states on the mesh for the Fermi surface is 6% below the converged one, so λ is probably about as much too low. The figure that is given for the states at the Fermi level is the converged one, and not the mesh's. There were 2 runs, in which the phonons' mesh, the k-points and the Fermi surface's mesh stood for supercells of the following widths. At 11, 34 and 90 Å, the Fermi surface wasn't well resolved, and λ was 0.43. The run at 11, 34 and 135 Å gave this result. The phonons' own mesh wasn't refined. At q = (0, 0, 0.5), q = (0.5, 0, 0), q = (0.5, 0, 0.5) and q = (0.5, 0.5, 0) in the reciprocal axes of the cell that is given, where a distortion would double the primitive cell, the phonons are merely interpolated, so an instability there could be missed.", "The remaining notes are on the crystal's structure and ground state.", "Only some starts reach its moments, and DFT often gives such a metal moments that the real one lacks, so this one's may not be real. In the real crystal, ordered 4f spins can induce such weak moments, and set their order."]}, "run_times": {"this_property": ["Our DFT code, r²SCAN single point (20 atoms, 3×3×3 k-mesh): 20 s on 4 vCPUs (Intel Xeon).", "Our DFT code, r²SCAN single point (20 atoms, 180 k-points): 7 s on 16 vCPUs (AMD EPYC).", "Our DFT code, r²SCAN relaxation (20 atoms, 5×5×5 k-mesh, 4 steps): 6 s on 16 vCPUs (AMD EPYC).", "Our DFT code, r²SCAN DFPT electron–phonon coupling with its ground state, Boltzmann resistivity and Eliashberg equations, 2 runs (20 atoms, 54 k-points, 2-point q-mesh): 2.1 h (3,456-point fine k- and q-mesh) and 2.3 h (1,024-point fine k- and q-mesh) on 60 vCPUs (Intel Xeon).", "Together these used 265 vCPU-hours."]}}